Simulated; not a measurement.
{"formula": "SrPo", "space_group": "Fm-3m", "property": "band gap", "method": {"name": "HSE06, without phonons or spin–orbit coupling, but for the values that name the coupling", "program": "dft", "known_error": "We have no test against measurement on compounds of Po or At, and in our tests on 56 of Tl, Pb or Bi, HSE06 without spin–orbit coupling missed the measured gap by 0.5 eV on average, and was usually too wide."}, "notes": ["The change that spin–orbit coupling makes to the gap is from HSE06 made self-consistent with it.", "In our tests on 16 gaps under 4 eV, HSE06 with the coupling was 0.2 eV narrower than measured on average, and it can be 1 eV narrower in an ionic crystal.", "The remaining notes are on the crystal's structure and ground state.", "Rough estimates, from structures that learned potentials relaxed, put some other structures of this formula higher, and DFT didn't calculate them.", "Nearly all the compounds of Po from which the hull is built are copies of like elements' compounds, so a missing competing phase is likelier than usual."], "values": {"band_gap_eV": 2.21, "gap_type": "indirect", "valence_top_at": "Γ", "conduction_bottom_at": "X", "least_direct_gap_eV": 2.41, "least_direct_gap_at": "Γ", "band_gap_with_spin_orbit_eV": 1.37, "least_direct_gap_with_spin_orbit_eV": 1.58}, "structure": {"cell": {"a": 6.811}, "sites": [["Sr", "4a", 0, 0, 0], ["Po", "4b", 0.5, 0.5, 0.5]], "relaxed_in": "r²SCAN+rVV10", "starting_structure": "a measured one from the Crystallography Open Database"}, "ground_state": {"method": "r²SCAN+rVV10", "program": "dft", "energy_above_hull_meV_per_atom": 0, "band_gap_eV": 1.91, "band_gap_with_spin_orbit_eV": 1.15, "magnetic_order": "none"}, "run_times": {"this_property": ["HSE06 single point with band energies (2 atoms, 5×5×5 k-mesh, bands at 2 k-points): 9 s on 16 vCPUs (AMD EPYC).", "HSE06 single point (2 atoms, 4×4×4 k-mesh): 3 s on 16 vCPUs (AMD EPYC).", "HSE06+SOC single point (2 atoms, 4×4×4 k-mesh): 11 s on 16 vCPUs (AMD EPYC).", "Together these used 6.1 vCPU-minutes."]}}